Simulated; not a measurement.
{"formula": "Ba3Al2Ge2", "space_group": "C2/m", "property": "orbital make-up of the electronic states", "method": {"name": "r²SCAN, with Löwdin's projections of the states", "program": "our DFT code", "known_error": "In our tests on 61 crystals, our DFT code and VASP agreed within 0.05 eV on a centre and 1 point on a share nine times in ten, but another choice of orbitals often changes a share by 10 to 60% of itself, and typically moves a centre by 0.1 eV, or by 0.3 for an early metal's d and 0.7 for a metal's p."}, "notes": ["Our DFT code projects the states on free atoms' orbitals, made orthogonal by Löwdin's method, and our own script averages over energy, so counts and shares are approximate.", "A shell's centre is the mean energy of the middle 80% of its filled states, over all its element's atoms, and its marks are the means around their 10% and 90% points. Its count includes its share of the bonds, so a formally empty shell has one too.", "Energies are from the Fermi level, and states are counted down to −17 eV. A shell may have gaps between its marks, so its centre is a mean and needn't be a level. Weight in a distant band can pull a mark far out, and the centre too.", "Densities of states are of both spins, and are converged to about 5%, except beside narrow peaks and in dips. Those at the Fermi level are averaged over about 0.1 eV, so beside a steep edge they take in its tail.", "The rest of the states lies in shells that aren't named, such as most elements' outer s, or in no orbital, as between the atoms. Most metals' empty p shells aren't projected on, so their neighbours' counts and shares take in part of that weight.", "The empty d shell of Ba is projected on for the shares, and not for the counts.", "The d shell of Ba is wide enough to take in part of the neighbours' states, so its weight at the Fermi level can be too high.", "These states are calculated without spin–orbit coupling, which would split Ba 5p."], "caution": "The crystal's structure or ground state is in some doubt; see the notes after the results.", "structure": {"cell": {"a": 12.638, "b": 4.822, "c": 8.188, "beta": 115.03}, "sites": [["Ba", "2a", 0, 0, 0], ["Ba", "4i", 0.1734, 0, 0.602], ["Al", "4i", 0.2991, 0, 0.0737], ["Ge", "4i", 0.4986, 0, 0.6625]], "relaxed_in": "r²SCAN", "starting_structure": "a calculated one from the Alexandria database"}, "values": {"filled_shells": {"Ba 5p": {"electrons_per_atom": 6.0, "centre_eV": -13.93, "lower_mark_eV": -14.3, "upper_mark_eV": -13.5}, "Al 3p": {"electrons_per_atom": 2.6, "centre_eV": -2.11, "lower_mark_eV": -7.5, "upper_mark_eV": -0.4}, "Ge 4s": {"electrons_per_atom": 1.6, "centre_eV": -7.98, "lower_mark_eV": -9.1, "upper_mark_eV": -4.5}, "Ge 4p": {"electrons_per_atom": 3.6, "centre_eV": -1.75, "lower_mark_eV": -5.3, "upper_mark_eV": -0.5}}, "states_at_the_fermi_level_per_eV_per_atom": 0.48, "mean_states_per_eV_per_atom_in_ranges_from_the_fermi_level": {"−1.5 to 0 eV": 0.67, "−0.3 to 0 eV": 0.38, "0 to 0.3 eV": 0.63, "0 to 1.5 eV": 0.54}, "shares_at_the_fermi_level_percent": {"Ba 5d": 47, "Al 3p": 26, "Ge 4p": 18, "Ge 4s": 1, "the rest": 8}, "states_at_the_fermi_level_per_eV_per_atom_of_its_element": {"Ba 5d": 0.52, "Al 3p": 0.44, "Ge 4s": 0.02, "Ge 4p": 0.3}}, "ground_state": {"method": "r²SCAN", "program": "our DFT code", "energy_above_hull_meV_per_atom": 96, "magnetic_order": "none"}, "notes_on_the_results": {"notes": ["Within 1.5 eV of the Fermi level the density of states, per eV and atom and averaged over about 0.1 eV, is highest (0.94) at −1.15 eV. It stays above half of that from −2.43 to −0.33 eV, which reaches beyond those 1.5 eV. Within 1.5 eV of the Fermi level it is lowest (0.36) at −0.25 eV.", "The remaining notes are on the crystal's structure and ground state.", "The crystal lies 96 meV per atom above another structure of this formula, one from the Materials Project in space group Immm."]}, "run_times": {"this_property": ["Our DFT code, r²SCAN single point with density of states, 2 runs (7 atoms, 320 k-points, 2,025-point k-mesh for the density of states): 75 to 81 s each on 16 vCPUs (Intel Xeon).", "Of these, the runs added for the analysis of the shells (methods run: r²SCAN) used 20 vCPU-minutes.", "Of these, the runs added for the analysis of the Fermi level (methods run: r²SCAN) used 22 vCPU-minutes.", "A calculation may also rest on runs that weren't added for it."]}}